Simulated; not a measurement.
{"formula": "MgPtO3", "space_group": "R3c", "property": "piezoelectric response", "method": {"name": "r²SCAN, from the Berry phases and stresses of strained cells, the Born charges and the vibrations at Γ, at 0 K", "program": "dft", "known_error": "In our tests of r²SCAN on three crystals like wurtzite, d₃₃ was 2 to 20% from the measured one, and a soft crystal's coefficients, or those whose electrons' and atoms' parts largely cancel, can be much further off."}, "notes": ["The coefficients are the independent ones of one domain, in Voigt's notation, with x along a and y in the plane of a and b. e is for a held strain, and d for a free crystal. Both change sign in the inverted crystal.", "The values leave out spin–orbit coupling.", "The remaining notes are on the crystal's structure and ground state.", "In our tests on compounds of Rh, Ir, Pd, Pt or Au with oxygen or a halogen, the gap in r²SCAN was typically 30 to 50% narrower than HSE06's, which may itself be too wide."], "structure": {"cell": {"a": 5.149, "c": 13.722}, "sites": [["Mg", "6a", 0, 0, 0], ["Pt", "6a", 0, 0, 0.2027], ["O", "18b", 0.0348, 0.3631, 0.273]], "relaxed_in": "r²SCAN", "starting_structure": "a calculated one from the Open Quantum Materials Database"}, "values": {"largest_longitudinal_e_C_per_m2": 0.51, "largest_longitudinal_d_pC_per_N": 2.8, "largest_shear_d_pC_per_N": 4.4, "size_of_hydrostatic_d_pC_per_N": 0.5, "largest_longitudinal_g_mV_m_per_N": 25.0, "largest_thickness_coupling_k2_percent": 0.7, "largest_shear_thickness_coupling_k2_percent": 1.2, "largest_clamped_film_e31f_C_per_m2": 0.47, "largest_harvesting_figure_GPa": 2.0, "e_C_per_m2": {"e15": -0.32, "e22": -0.26, "e31": -0.33, "e33": 0.22}, "d_pC_per_N": {"d15": -1.9, "d22": -1.2, "d31": -1.7, "d33": 2.8}, "elastic_constants_GPa": {"C11": 319, "C12": 142, "C13": 157, "C33": 268, "C44": 134, "C14": -26.5}}, "ground_state": {"method": "r²SCAN", "program": "dft", "energy_above_hull_meV_per_atom": 21, "magnetic_order": "none"}, "notes_on_the_results": {"notes": ["The longitudinal e is largest in size along (x, y, z) = (0.00, 0.90, 0.43), at −0.51 C/m². Of that, −0.12 comes from the electrons with the atoms held, and −0.39 from the atoms' shifts, to which the vibration at 524 cm⁻¹ (89% O and 10% Mg, by kinetic energy) gives −0.27.", "A plate's most nearly longitudinal thickness vibration has a coupling k² of up to 0.7%, with the plate's normal along (x, y, z) = (0.00, 0.93, 0.36). Along it, the static permittivity with the cell held is 11.1, and the stiffness against stretching is 373 GPa. A shear thickness vibration's k² is up to 1.2%, with the normal along (x, y, z) = (0.00, 0.58, 0.81). Its motion is along (x, y, z) = (0.00, −0.71, 0.71), with an e of 0.31 C/m² in size and a stiffness at zero field of 75.3 GPa. The static permittivity along that normal is 11.9.", "In a film that its substrate holds in the plane, the transverse coefficient e₃₁,f, which is the charge on its faces for a stretch in the plane, is up to 0.47 C/m² in size, with the film's normal along (x, y, z) = (0.00, −0.17, 0.98). With that normal, e₃₁,f is −0.47 C/m² for a stretch along (x, y, z) = (1.00, 0.00, 0.00), against −0.41 for one across that. Of the −0.47, −0.21 comes from the electrons with the atoms held, and −0.26 from the atoms' shifts, to which the vibration at 274 cm⁻¹ (67% Mg, 17% O and 16% Pt, by kinetic energy) gives −0.35. The harvesting figure e₃₁,f²/ε is up to 2.0 GPa, with the normal along (x, y, z) = (0.00, −0.18, 0.98), where the film's relative permittivity is 12.4.", "In size, the largest longitudinal d is 2.8 pC/N, along c. The largest voltage coefficient g of a plate with electrodes on its faces, which is d over the free crystal's permittivity, both along its normal, is 25.0 mV m/N, along c. The largest shear coefficient of any cut is 4.4 pC/N in size, with the field along (x, y, z) = (0.00, 0.57, 0.82), and the shear in a plane that contains the field. The hydrostatic coefficient, which is the polarisation that an equal pressure on all sides gives, is 0.5 pC/N in size. For a field along the polar axis, in whichever sense gives the larger result, the least of the three principal strain coefficients is −1.7 pC/N."]}, "run_times": {"this_property": ["r²SCAN DFPT Γ-point phonons, permittivity and Born charges with their ground state (10 atoms, 162 k-points, further k-points of its own for the field's response): 2.0 min on 4 vCPUs (Intel Xeon 6975P-C).", "r²SCAN single point with Berry-phase polarisation, 5 runs (10 atoms, 7×7×7 k-mesh): 15 to 38 s each on 4 vCPUs, summing to 2.0 min.", "Together these used 16 vCPU-minutes."]}}